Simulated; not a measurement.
{"material": "amorphous SiO₂/largely crystalline HfO₂ with an oxide layer of 50% Ca and 50% Zr", "family": "dipole layers between amorphous silica and largely crystalline hafnia", "design": {"dopant": "Zr", "codopant": "Ca", "share": 50}, "added_cations_1e14_per_cm2": {"Ca": 3.63, "Zr": 3.63}, "method": "Learned potentials made this structure. NEP89 quenched the two films, and PET-MAD relaxed them, and then, with every mass set to 25 u, melted the middle of the stack at 5000 K, held it at 3200 K for 4.5 ps, cooled it to 1400 K in 9 ps and then to 100 K, and relaxed it. r²SCAN at 500 eV (PAW, Γ point, dipole correction) then relaxed it for up to 12 steps, towards 0.12 eV/Å. Atoms tagged 0 stayed where the potentials put them, and those tagged 2 moved as one body. The undoped stacks' and crystalline oxides' values were calculated beforehand in the DFT code, with the same PAW files. A threshold shift is the vacuum step of a blank, which is the same stack with a layer of HfO₂, less this stack's.", "check_against_measurements": "This method missed its check: for six elements, differences between mean shifts were 0.32 V off, where 0.25 was allowed and predicting no change gives 0.44. That supports a large change's direction, and not its size. The other quantities are unchecked. No measured shift was compared for Ca. No measured shift was compared for Zr.", "limits": "There is no silicon channel, gate metal or fixed charge, and the layer was put at the interface by hand. The potentials have no explicit long-range electrostatics. PET-MAD's energies favour large dipoles more than r²SCAN's do, so it probably exaggerates differences between layers. The slab's free faces can set its gap. The melt's height is fixed by an assumed volume for each oxide, which the added thickness mostly repeats.", "note": "This is one small glass. Its step scatters from glass to glass by 0.6 to 1.2 V, depending on the layer, so only the mean of many is a prediction. A state's shares are as the DFT code divides it among the atoms, and another division would give other shares.", "zero_of_the_shifts": "The blank only adds HfO₂ to HfO₂, which should shift nothing, yet its vacuum step lies 0.26 ± 0.05 V from that of the stack with no layer, for an unknown cause. So the zero of these shifts is unsure by about that much, and those from the blank were mostly more negative than the measured ones.", "threshold_shift_of_all_cells_V": {"mean": -0.482, "standard_error": 0.075, "cells": 127, "mean_from_the_stack_with_no_layer": -0.213}, "r2SCAN": {"vacuum_step_hafnia_less_silica_eV": -2.356, "slab_gap_eV": 2.421, "highest_filled_state_shares": {"Si": 0.06, "O": 0.94, "Hf": 0.0, "Ca": 0.01, "Zr": 0.0}, "lowest_empty_state_shares": {"Si": 0.0, "O": 0.4, "Hf": 0.56, "Ca": 0.0, "Zr": 0.05}, "threshold_shift_V": 0.335, "largest_force_left_eV_per_angstrom": 0.094, "dopants": {"Ca": {"effective_coordination_number": 4.66, "oxygen_bond_angstrom": 2.332, "share_of_its_oxygens_on_Si": 0.67, "share_of_its_oxygens_on_Hf": 0.28}, "Zr": {"effective_coordination_number": 4.88, "oxygen_bond_angstrom": 2.045, "share_of_its_oxygens_on_Si": 0.41, "share_of_its_oxygens_on_Hf": 0.59}}, "Si_O_Si_bridges": 42, "oxygens_on_one_Si": 12, "O_O_bonds": 0}, "structure_from_the_learned_potentials": {"cell_angstrom": [10.5, 10.5, 29.0], "elements": "Si O O Si O O Si O O O O O O O O O O O Si Si O Si O O O O Si Si O O Si O O Si Si O Si O Si Si O O O O Si Si O O O O O O O Si Si O O O Si Si Si O O Si O O O Si O O O Si O Hf Hf O Hf O O O Hf O O Hf O O O O O O Hf Hf Hf O O O O Hf O Hf Hf O O Hf Hf O O Hf O Hf Hf O Hf O Hf O Hf O O O O O Hf O O Hf O O O Hf O O O O O O O O O O O Hf O Hf O O O Ca O Ca O Zr Zr Ca Ca O O O O Zr O O O Zr", "tags": "11011001011100100110111101100100010001010000011110010010001101101000101011122212211221222112121122221112122112222112111122112212112121122122111211111111111111111111", "positions_angstrom": [[5.666, 7.563, 11.749], [3.217, 6.506, 9.989], [6.627, 9.704, 5.51], [7.566, 10.351, 11.964], [3.063, 7.61, 16.195], [6.718, 4.893, 7.704], [4.509, 2.993, 8.418], [5.841, 2.998, 9.378], [7.6, 8.615, 7.802], [5.618, 2.533, 15.362], [1.566, 6.463, 12.167], [7.44, 9.57, 10.551], [5.556, 5.339, 5.367], [1.045, 4.351, 6.028], [5.787, 7.837, 10.127], [8.348, 3.036, 8.368], [1.243, 9.675, 5.641], [7.613, 4.622, 10.292], [0.398, 6.09, 11.021], [0.204, 8.68, 6.418], [6.796, 6.391, 12.01], [5.455, 9.942, 13.678], [4.327, 10.159, 10.055], [0.223, 7.309, 10.01], [4.457, 6.346, 7.487], [6.109, 0.461, 12.534], [3.152, 6.21, 11.591], [7.862, 9.688, 6.587], [9.864, 2.401, 6.331], [2.371, 2.407, 10.722], [4.021, 10.445, 8.527], [7.293, 3.114, 5.919], [2.915, 6.08, 5.394], [1.128, 3.104, 10.0], [3.371, 5.82, 8.55], [4.822, 3.277, 6.838], [7.117, 3.914, 8.948], [9.954, 10.045, 10.156], [1.555, 5.878, 6.284], [4.074, 2.124, 15.167], [3.652, 4.265, 8.967], [3.831, 10.454, 5.407], [1.917, 5.953, 7.865], [3.85, 1.557, 8.616], [6.113, 4.17, 6.366], [9.956, 0.869, 11.084], [3.686, 4.85, 12.143], [0.869, 4.679, 10.416], [6.111, 8.555, 13.017], [1.891, 1.73, 6.26], [5.171, 9.845, 7.545], [0.404, 0.564, 12.405], [8.015, 0.734, 7.076], [0.844, 2.901, 6.764], [8.01, 6.023, 10.986], [9.223, 9.119, 5.909], [2.683, 10.059, 7.692], [0.941, 3.118, 8.378], [0.536, 8.887, 9.632], [7.21, 8.383, 9.438], [2.395, 0.167, 6.205], [9.44, 5.9, 11.77], [8.496, 9.663, 13.182], [8.362, 2.306, 6.897], [1.875, 9.243, 10.342], [4.749, 7.971, 5.488], [0.517, 7.113, 6.026], [4.431, 6.442, 5.873], [8.161, 7.119, 9.806], [0.293, 8.938, 8.025], [10.314, 2.263, 10.427], [5.069, 9.499, 5.946], [10.314, 5.896, 17.895], [6.525, 2.042, 19.485], [8.962, 0.184, 18.066], [3.672, 9.097, 21.813], [4.789, 7.349, 22.102], [6.154, 0.346, 23.575], [0.483, 4.26, 15.796], [3.67, 5.602, 21.814], [4.787, 0.348, 22.1], [0.244, 3.859, 19.918], [3.668, 0.803, 16.159], [7.453, 9.091, 23.203], [3.672, 2.1, 21.812], [10.291, 7.386, 20.001], [8.922, 5.595, 21.814], [6.198, 2.092, 21.616], [8.597, 0.342, 23.625], [7.598, 0.236, 19.63], [8.935, 7.394, 18.412], [2.204, 9.096, 23.207], [1.012, 5.715, 19.474], [3.348, 3.85, 23.626], [3.254, 3.33, 16.006], [4.887, 3.949, 19.898], [8.597, 3.84, 23.624], [4.787, 3.85, 22.1], [8.602, 7.344, 23.631], [7.449, 2.091, 23.201], [3.753, 0.436, 18.334], [10.194, 9.019, 17.992], [8.336, 3.365, 15.474], [2.201, 2.098, 23.202], [3.79, 7.204, 18.079], [0.905, 3.848, 23.576], [8.924, 9.091, 21.813], [1.148, 9.202, 19.418], [5.104, 5.602, 17.797], [10.041, 7.343, 22.105], [10.037, 3.843, 22.101], [0.952, 9.087, 21.623], [7.452, 5.592, 23.203], [0.942, 8.813, 14.592], [6.31, 9.042, 19.466], [3.353, 7.35, 23.633], [0.934, 1.98, 19.546], [7.764, 5.836, 17.706], [10.408, 1.79, 17.755], [5.068, 0.297, 19.964], [6.2, 9.09, 21.619], [6.16, 7.344, 23.576], [4.022, 3.874, 18.009], [4.768, 9.101, 18.045], [6.155, 3.846, 23.574], [2.201, 5.598, 23.206], [2.402, 2.458, 18.236], [0.948, 2.092, 21.618], [10.217, 0.329, 19.893], [9.106, 4.98, 16.362], [6.199, 5.593, 21.618], [2.266, 7.523, 19.363], [0.95, 5.592, 21.62], [2.606, 5.263, 18.345], [2.194, 9.752, 17.605], [3.348, 0.349, 23.625], [8.921, 2.091, 21.81], [9.225, 6.601, 15.309], [0.91, 7.343, 23.581], [0.906, 0.348, 23.576], [7.545, 7.323, 19.834], [6.474, 5.517, 19.438], [5.024, 7.283, 19.869], [10.038, 0.342, 22.101], [7.656, 8.932, 17.749], [4.122, 7.385, 12.167], [1.13, 0.963, 15.194], [7.729, 8.51, 15.155], [5.015, 2.081, 18.112], [2.798, 0.134, 11.605], [3.869, 9.711, 13.884], [10.27, 10.355, 14.155], [7.354, 1.674, 15.664], [4.307, 2.915, 11.708], [0.982, 6.479, 14.621], [7.534, 1.63, 17.604], [3.681, 1.941, 13.649], [8.441, 1.169, 11.633], [7.456, 3.779, 19.546], [1.278, 2.556, 16.359], [2.316, 0.388, 19.813], [6.26, 10.256, 15.045], [8.924, 0.147, 15.776], [2.633, 9.486, 15.581]]}, "structure_after_r2SCAN": {"cell_angstrom": [10.5, 10.5, 29.0], "elements": "Si O O Si O O Si O O O O O O O O O O O Si Si O Si O O O O Si Si O O Si O O Si Si O Si O Si Si O O O O Si Si O O O O O O O Si Si O O O Si Si Si O O Si O O O Si O O O Si O Hf Hf O Hf O O O Hf O O Hf O O O O O O Hf Hf Hf O O O O Hf O Hf Hf O O Hf Hf O O Hf O Hf Hf O Hf O Hf O Hf O O O O O Hf O O Hf O O O Hf O O O O O O O O O O O Hf O Hf O O O Ca O Ca O Zr Zr Ca Ca O O O O Zr O O O Zr", "tags": "11011001011100100110111101100100010001010000011110010010001101101000101011122212211221222112121122221112122112222112111122112212112121122122111211111111111111111111", "positions_angstrom": [[5.613, 7.559, 11.654], [3.227, 6.521, 9.981], [6.627, 9.704, 5.51], [7.475, 10.475, 11.655], [2.902, 7.604, 15.708], [6.718, 4.893, 7.704], [4.509, 2.993, 8.418], [5.838, 2.997, 9.374], [7.6, 8.615, 7.802], [5.526, 2.696, 14.96], [1.533, 6.531, 12.123], [7.37, 9.663, 10.285], [5.556, 5.339, 5.367], [1.045, 4.351, 6.028], [5.742, 7.809, 10.046], [8.348, 3.036, 8.368], [1.243, 9.675, 5.641], [7.563, 4.619, 10.312], [0.345, 6.211, 10.993], [0.204, 8.68, 6.418], [6.764, 6.427, 12.002], [5.343, 10.079, 13.333], [4.289, 10.131, 10.047], [0.077, 7.486, 10.089], [4.457, 6.346, 7.487], [6.029, 0.583, 12.217], [3.104, 6.21, 11.575], [7.862, 9.688, 6.587], [9.864, 2.401, 6.331], [2.302, 2.534, 10.678], [4.021, 10.445, 8.527], [7.293, 3.114, 5.919], [2.915, 6.08, 5.394], [1.081, 3.268, 9.978], [3.371, 5.82, 8.55], [4.822, 3.277, 6.838], [7.117, 3.914, 8.948], [9.928, 10.308, 9.938], [1.555, 5.878, 6.284], [4.019, 2.179, 14.743], [3.652, 4.265, 8.967], [3.831, 10.454, 5.407], [1.917, 5.953, 7.865], [3.85, 1.557, 8.616], [6.113, 4.17, 6.366], [9.853, 1.1, 10.906], [3.564, 4.837, 12.156], [0.881, 4.867, 10.294], [6.051, 8.672, 12.797], [1.891, 1.73, 6.26], [5.171, 9.845, 7.545], [0.282, 0.75, 12.214], [8.015, 0.734, 7.076], [0.844, 2.901, 6.764], [7.976, 6.026, 10.981], [9.223, 9.119, 5.909], [2.683, 10.059, 7.692], [0.941, 3.118, 8.378], [0.469, 9.024, 9.626], [7.159, 8.353, 9.36], [2.395, 0.167, 6.205], [9.409, 5.904, 11.751], [8.403, 9.724, 12.817], [8.362, 2.306, 6.897], [1.772, 9.318, 10.412], [4.749, 7.971, 5.488], [0.517, 7.113, 6.026], [4.431, 6.442, 5.873], [8.104, 7.108, 9.795], [0.293, 8.938, 8.025], [10.199, 2.579, 10.458], [5.069, 9.499, 5.946], [10.268, 5.948, 17.301], [6.435, 2.097, 18.923], [8.859, 0.245, 17.501], [3.565, 9.152, 21.235], [4.683, 7.404, 21.523], [6.048, 0.401, 22.996], [0.379, 4.294, 15.279], [3.564, 5.658, 21.235], [4.68, 0.403, 21.521], [0.131, 3.919, 19.353], [3.579, 0.88, 15.722], [7.346, 9.147, 22.624], [3.565, 2.155, 21.233], [10.163, 7.429, 19.408], [8.816, 5.65, 21.235], [6.092, 2.147, 21.037], [8.49, 0.397, 23.046], [7.486, 0.273, 19.053], [8.844, 7.426, 17.779], [2.098, 9.151, 22.628], [0.91, 5.772, 18.904], [3.241, 3.905, 23.047], [3.136, 3.399, 15.471], [4.776, 4.029, 19.333], [8.49, 3.896, 23.045], [4.68, 3.906, 21.521], [8.495, 7.399, 23.052], [7.343, 2.146, 22.622], [3.652, 0.5, 17.838], [10.096, 9.077, 17.417], [8.248, 3.454, 14.825], [2.095, 2.153, 22.623], [3.678, 7.25, 17.566], [0.799, 3.904, 22.997], [8.817, 9.147, 21.234], [1.032, 9.251, 18.861], [5.019, 5.674, 17.229], [9.934, 7.399, 21.527], [9.93, 3.898, 21.522], [0.846, 9.142, 21.044], [7.345, 5.648, 22.624], [0.876, 8.796, 14.194], [6.224, 9.084, 18.881], [3.247, 7.406, 23.054], [0.823, 2.043, 18.976], [7.697, 5.775, 17.211], [10.316, 1.847, 17.198], [4.978, 0.347, 19.411], [6.094, 9.145, 21.04], [6.053, 7.399, 22.997], [3.94, 3.948, 17.438], [4.671, 9.146, 17.494], [6.049, 3.902, 22.995], [2.095, 5.654, 22.627], [2.303, 2.54, 17.706], [0.842, 2.147, 21.039], [10.103, 0.384, 19.324], [9.001, 5.024, 15.799], [6.093, 5.649, 21.039], [2.151, 7.565, 18.845], [0.843, 5.647, 21.041], [2.52, 5.32, 17.803], [2.126, 9.754, 17.137], [3.241, 0.405, 23.046], [8.815, 2.146, 21.231], [9.077, 6.786, 15.008], [0.804, 7.398, 23.002], [0.799, 0.403, 22.997], [7.45, 7.379, 19.22], [6.384, 5.564, 18.88], [4.923, 7.335, 19.322], [9.931, 0.398, 21.522], [7.547, 8.972, 17.166], [4.12, 7.326, 12.171], [1.093, 0.883, 14.814], [7.516, 8.54, 14.71], [4.912, 2.146, 17.59], [2.716, 0.344, 11.474], [3.773, 9.759, 13.5], [10.154, 10.299, 13.803], [7.265, 1.793, 15.139], [4.34, 3.036, 11.465], [1.084, 6.526, 14.485], [7.486, 1.781, 17.084], [3.685, 1.869, 13.239], [8.305, 1.326, 11.384], [7.351, 3.829, 19.071], [1.193, 2.59, 15.822], [2.196, 0.455, 19.288], [6.128, 10.422, 14.7], [8.814, 0.246, 15.336], [2.523, 9.552, 15.119]]}, "run_times": ["melt and quench of 2 cells with the learned potential PET-MAD, 64 runs (164 atoms): 1,963 to 5,732 s each on 4 vCPUs (AMD EPYC, Intel Xeon).", "r²SCAN relaxation, 127 runs (164 atoms): 104 to 916 s each on 16 vCPUs (AMD EPYC, Intel Xeon).", "HSE06 single point, 4 runs (164 atoms): 477 to 692 s each on 16 vCPUs (AMD EPYC, Intel Xeon)."]}